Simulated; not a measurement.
{"formula": "Ca2ScTaO6", "space_group": "P2_1/m", "property": "surface energy and band edges", "of": {"face": "(0 1 0)", "terminations": ["Ca2O2, with 2 O at 1.56 Å beneath it as cut", "2 O, with ScTa at 0.39 Å beneath it as cut"]}, "method": {"name": "r²SCAN on a slab, with HSE06 for the band edges that are marked so", "program": "dft", "known_error": "In our tests on ten faces, ionisation energies were on average 0.4 eV off in HSE06 and 0.8 in r²SCAN, and up to 1.1 and 1.7 too low (MgO), and seven faces' affinities 0.3 and 0.4 eV off on average, and up to 0.9 and 1.2; the surface energy is untested."}, "notes": ["The band edges are the crystal's own, and leave out the face's states in the gap, which either side may hold.", "The cut breaks 19.2 Ca–O (2.36 to 2.75 Å), 3.2 Sc–O (2.04 Å) and 3.2 Ta–O (2.03 Å) bonds per nm², for the two new faces together.", "The slab's two sides differ, so its energy and stress are their means, and any pair of numbers is in the order of the terminations.", "The slab is bare and stoichiometric. A learned potential (PET-OMat) chose its cut and starting positions, from which r²SCAN relaxed it, with its middle held. A reconstruction may have been missed.", "The values leave out spin–orbit coupling.", "The remaining notes are on the crystal's structure and ground state.", "In a wide-gap oxide of Ti, V, Nb, Ta, Mo or W, the gap in r²SCAN is typically 0 to 15% below the measured edge of absorption, by our tests."], "caution": "The crystal's structure or ground state is in some doubt; see the notes after the results.", "values": {"mean_surface_energy_J_per_m2": 1.3, "ionisation_energy_eV": [4.53, 6.35], "electron_affinity_eV": [0.64, 2.46], "ionisation_energy_hse06_eV": [5.27, 7.03], "electron_affinity_hse06_eV": [0.25, 2.02], "filled_surface_states_above_valence_top_eV": 0.53, "mean_tensile_surface_stress_averaged_over_directions_N_per_m": 0.7, "outer_atoms_move_out_from_slab_middle_A": [{"Ca": -0.2, "O": 0.0}, {"O": -0.06}]}, "structure": {"cell": {"a": 5.5, "b": 7.823, "c": 5.678, "beta": 90.21}, "sites": [["Ca", "2e", 0.0137, 0.25, 0.4396], ["Ca", "2e", 0.4945, 0.25, 0.9561], ["Sc", "2a", 0, 0, 0], ["Ta", "2d", 0.5, 0, 0.5], ["O", "2e", 0.5955, 0.25, 0.5306], ["O", "2e", 0.9008, 0.25, 0.0382], ["O", "4f", 0.2103, 0.0503, 0.6904], ["O", "4f", 0.3115, 0.0505, 0.2121]], "relaxed_in": "r²SCAN", "starting_structure": "a calculated one from the Open Quantum Materials Database", "slab": {"atoms": 60, "thickness_A": 23.5, "surface_cell": {"a": 5.5, "b": 5.68, "gamma": 90.2}}}, "ground_state": {"method": "r²SCAN", "program": "dft", "energy_above_hull_meV_per_atom": 23, "magnetic_order": "none"}, "notes_on_the_results": {"notes": ["The remaining notes are on the crystal's structure and ground state.", "The crystal lies 23 meV per atom above another structure of this formula, one from the Materials Project in space group P2_1/c."]}, "run_times": {"this_property": ["The learned potential PET-OMat, first guess at the structure, which DFT may not use (20 atoms): 10 s on 4 vCPUs (AMD EPYC).", "The learned potential PET-OMat, screening and relaxations of candidate slabs, 4 runs (at most 128 atoms): from 2.5 min (1 face) to 14 min (13 faces) on 16 vCPUs, summing to 22 min.", "r²SCAN relaxation in a fixed cell, 4 runs (9 k-points, cell with vacuum): from 32 s (40 atoms, 6 steps) to 2.1 min (100 atoms, 7 steps) on 16 vCPUs (Intel Xeon), summing to 4.8 min.", "r²SCAN single point, 18 runs: from 9 s (40 atoms, 9 k-points, cell with vacuum) to 9.0 min (120 atoms, 36 k-points, cell with vacuum) on 16 vCPUs, summing to 27 min.", "r²SCAN single point, 5 runs: from 15 s (20 atoms, 60 k-points) to 55 s (60 atoms, 4 k-points, cell with vacuum) on 4 vCPUs (Intel Xeon), summing to 2.2 min.", "r²SCAN single point with band energies, 2 runs (cell with vacuum): 67 s (60 atoms, 16 k-points, bands at 38 k-points) and 2.0 min (100 atoms, 9 k-points, bands at 16 k-points) on 16 vCPUs (Intel Xeon).", "r²SCAN single point with band energies, 2 runs (20 atoms, bands at 1 k-point): 12 s (24 k-points) and 14 s (36 k-points) on 4 vCPUs (Intel Xeon).", "HSE06 single point with band energies (20 atoms, 24 k-points, bands at 4 k-points): 56 s on 16 vCPUs (Intel Xeon).", "HSE06 single point, 2 runs (cell with vacuum): 63 s (40 atoms, 9 k-points) and 2.9 min (60 atoms, 4 k-points) on 16 vCPUs (Intel Xeon).", "Together these used 17 vCPU-hours.", "These runs were for 6 cuts of its faces together."]}}